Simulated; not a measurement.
{"series": "Wet etching of SiF₃–OSiF₃, with 3 further water molecules", "what_changes": "the etchant", "about": "These values are gathered from the members' own records, and the series may have further members that aren't given here. A pair of members is compared in the methods that have both. The methods disagree on it if two put it in opposite orders, each by more than any stated margin, and it's otherwise too close to tell if one is within that margin. Signs are counted likewise. A percentage is null where the mean size is within the margin. Agreement between methods doesn't show that they're right.", "quantities": [{"quantity": "the free-energy barrier at 25 °C, in kJ/mol, as the largest rise from the separate reactants, their complex or an intermediate", "methods_and_checks": ["Each cluster is a free molecule, whose name gives the bond that breaks after a dash, or as atoms 1 and 2 of its SMILES, and one step's rate isn't a film's etch rate. The functionals' values are def2-TZVPD single points by PySCF 2.15.1, in SMD water unless another continuum is named, on B3LYP-D4's structures, which a learned potential proposed, and with B3LYP-D4's vibrations. Any CCSD(T) is Psi4 1.11's DLPNO, with MP2's correction to the basis limit and ωB97M-V's solvation. The separate reactants are the cluster alone, and the etchant with its waters, each at 1 mol/L but for water, which is pure. Every method's barrier is along the path whose top is the lowest found by ωB97M-V, though it may start from a minimum beside that path, and every method's highest free energy is on that same path, which needn't be the lowest by the other methods. These calculations missed their check against measurements. ωB97M-V's barriers are 13 kJ/mol (17%) off on average for molecules in water, and order 49 of 53 clearly different pairs rightly, but its differences are about as far off as the measured ones are large. Against films' etch rates it's 27 kJ/mol (30%) off for Si, Ge and their compounds, and 44 (54%) too low for metals' oxides. It orders only 24 of 35 clear pairs of films rightly, and wrongly makes nitride faster than silica in dilute HF, and Ge slower than Si in H₂O₂.", {"for": ["OH⁻", "H₃O⁺ (hydrolysis)", "water, helped by H₃PO₄"], "about": "Water's own path also runs in such a bath, so a barrier above water's doesn't mean that this etchant slows the step."}, {"for": ["H₃O⁺ (hydrolysis)"], "about": "H₃O⁺ has to stay beside the bond, and one of its own few waters attacks, so its barrier is probably higher than in a bath. "}, {"for": ["HF with H₃O⁺"], "about": "The etchant's parts start together, and the cost of bringing them together from a dilute bath is left out."}], "members": [{"member": "water", "note": "Associative.", "ωB97M-V": 32.8, "PBE0-D3(BJ)": 24.2, "r²SCAN-D4": 24.5, "LC-ωPBE-D3(BJ)": 34.8, "ωB97M-V in C-PCM": 33.4}, {"member": "OH⁻", "note": "Associative.", "ωB97M-V": 48.6, "PBE0-D3(BJ)": 43.7, "r²SCAN-D4": 41.9, "LC-ωPBE-D3(BJ)": 50.8, "ωB97M-V in C-PCM": 45.9}, {"member": "H₃O⁺ (hydrolysis)", "note": "Associative. Its record lists a doubt.", "PBE0-D3(BJ)": 65.6, "r²SCAN-D4": 58.0, "LC-ωPBE-D3(BJ)": 68.7, "ωB97M-V in C-PCM": 89.1}, {"member": "HF", "note": "Associative.", "ωB97M-V": 22.7, "PBE0-D3(BJ)": 30.9, "r²SCAN-D4": 21.7, "LC-ωPBE-D3(BJ)": 28.9, "ωB97M-V in C-PCM": 29.0}, {"member": "F⁻", "note": "Associative.", "ωB97M-V": 41.1, "PBE0-D3(BJ)": 37.1, "r²SCAN-D4": 34.1, "LC-ωPBE-D3(BJ)": 40.4, "ωB97M-V in C-PCM": 41.3}, {"member": "HF₂⁻", "note": "Associative. Its record lists a doubt.", "ωB97M-V": 30.9, "PBE0-D3(BJ)": 36.7, "r²SCAN-D4": 23.9, "LC-ωPBE-D3(BJ)": 39.4, "ωB97M-V in C-PCM": 34.4}, {"member": "HF with H₃O⁺", "note": "Associative. Its zero leaves out the coming together of HF and H₃O⁺ from a dilute bath, whose free energy is +21 kJ/mol by ωB97M-V at 1 mol/L, from three waters round each.", "ωB97M-V": 30.0, "PBE0-D3(BJ)": 46.1, "r²SCAN-D4": 32.3, "LC-ωPBE-D3(BJ)": 36.9, "ωB97M-V in C-PCM": 68.6}, {"member": "H₃PO₄", "note": "Associative.", "ωB97M-V": 39.6, "PBE0-D3(BJ)": 36.2, "r²SCAN-D4": 34.5, "LC-ωPBE-D3(BJ)": 40.3, "ωB97M-V in C-PCM": 36.5}, {"member": "water, helped by H₃PO₄", "note": "Associative. Its record lists a doubt.", "ωB97M-V": 29.9, "PBE0-D3(BJ)": 38.1, "r²SCAN-D4": 29.9, "LC-ωPBE-D3(BJ)": 34.7, "ωB97M-V in C-PCM": 40.7}]}, {"quantity": "the path's highest free energy above the separate reactants at 25 °C, in kJ/mol", "methods_and_checks": ["Each cluster is a free molecule, whose name gives the bond that breaks after a dash, or as atoms 1 and 2 of its SMILES, and one step's rate isn't a film's etch rate. The functionals' values are def2-TZVPD single points by PySCF 2.15.1, in SMD water unless another continuum is named, on B3LYP-D4's structures, which a learned potential proposed, and with B3LYP-D4's vibrations. Any CCSD(T) is Psi4 1.11's DLPNO, with MP2's correction to the basis limit and ωB97M-V's solvation. The separate reactants are the cluster alone, and the etchant with its waters, each at 1 mol/L but for water, which is pure. Every method's barrier is along the path whose top is the lowest found by ωB97M-V, though it may start from a minimum beside that path, and every method's highest free energy is on that same path, which needn't be the lowest by the other methods. These calculations missed their check against measurements. ωB97M-V's barriers are 13 kJ/mol (17%) off on average for molecules in water, and order 49 of 53 clearly different pairs rightly, but its differences are about as far off as the measured ones are large. Against films' etch rates it's 27 kJ/mol (30%) off for Si, Ge and their compounds, and 44 (54%) too low for metals' oxides. It orders only 24 of 35 clear pairs of films rightly, and wrongly makes nitride faster than silica in dilute HF, and Ge slower than Si in H₂O₂.", {"for": ["OH⁻", "H₃O⁺ (hydrolysis)", "water, helped by H₃PO₄"], "about": "Water's own path also runs in such a bath, so a barrier above water's doesn't mean that this etchant slows the step."}, {"for": ["H₃O⁺ (hydrolysis)"], "about": "H₃O⁺ has to stay beside the bond, and one of its own few waters attacks, so its barrier is probably higher than in a bath. "}, {"for": ["HF with H₃O⁺"], "about": "The etchant's parts start together, and the cost of bringing them together from a dilute bath is left out."}], "members": [{"member": "water", "ωB97M-V": 18.7, "PBE0-D3(BJ)": 24.2, "r²SCAN-D4": 16.2, "LC-ωPBE-D3(BJ)": 23.9, "ωB97M-V in C-PCM": 25.3}, {"member": "OH⁻", "ωB97M-V": 32.3, "PBE0-D3(BJ)": 38.1, "r²SCAN-D4": 28.4, "LC-ωPBE-D3(BJ)": 38.2, "ωB97M-V in C-PCM": 39.8}, {"member": "H₃O⁺ (hydrolysis)", "PBE0-D3(BJ)": 65.6, "r²SCAN-D4": 58.0, "LC-ωPBE-D3(BJ)": 68.7, "ωB97M-V in C-PCM": 89.1}, {"member": "HF", "ωB97M-V": 22.7, "PBE0-D3(BJ)": 30.9, "r²SCAN-D4": 18.7, "LC-ωPBE-D3(BJ)": 28.9, "ωB97M-V in C-PCM": 29.0}, {"member": "F⁻", "ωB97M-V": 32.5, "PBE0-D3(BJ)": 34.7, "r²SCAN-D4": 29.1, "LC-ωPBE-D3(BJ)": 35.1, "ωB97M-V in C-PCM": 38.5}, {"member": "HF₂⁻", "ωB97M-V": 30.9, "PBE0-D3(BJ)": 36.7, "r²SCAN-D4": 23.9, "LC-ωPBE-D3(BJ)": 39.4, "ωB97M-V in C-PCM": 34.4}, {"member": "HF with H₃O⁺", "ωB97M-V": 30.0, "PBE0-D3(BJ)": 46.1, "r²SCAN-D4": 32.3, "LC-ωPBE-D3(BJ)": 36.9, "ωB97M-V in C-PCM": 68.6}, {"member": "H₃PO₄", "ωB97M-V": 31.4, "PBE0-D3(BJ)": 35.1, "r²SCAN-D4": 26.0, "LC-ωPBE-D3(BJ)": 31.0, "ωB97M-V in C-PCM": 36.5}, {"member": "water, helped by H₃PO₄", "ωB97M-V": 29.9, "PBE0-D3(BJ)": 38.1, "r²SCAN-D4": 29.9, "LC-ωPBE-D3(BJ)": 34.7, "ωB97M-V in C-PCM": 40.7}]}, {"quantity": "the free energy of the whole reaction with the neutral reagent, between separate molecules with no explicit water at 25 °C, in kJ/mol", "methods_and_checks": ["Each cluster is a free molecule, whose name gives the bond that breaks after a dash, or as atoms 1 and 2 of its SMILES, and one step's rate isn't a film's etch rate. The functionals' values are def2-TZVPD single points by PySCF 2.15.1, in SMD water unless another continuum is named, on B3LYP-D4's structures, which a learned potential proposed, and with B3LYP-D4's vibrations. Any CCSD(T) is Psi4 1.11's DLPNO, with MP2's correction to the basis limit and ωB97M-V's solvation. The separate reactants are the cluster alone, and the etchant with its waters, each at 1 mol/L but for water, which is pure.", "Against eight measured equilibria, ωB97M-V's net reactions are 28 kJ/mol (109%) too favourable for the four in which HF replaces a borate's OH, and 6 (47%) off on average for the rest.", {"for": ["HF"], "about": "Against the NBS tables (Wagman et al., J. Phys. Chem. Ref. Data 11, Suppl. 2, 1982), ωB97M-V in SMD hydrates a lone HF 14 kJ/mol (43%) too weakly, and a water 4 kJ/mol (16%) too strongly, which by itself makes the side with HF too high."}], "members": [{"member": "water", "ωB97M-V": -15.2, "PBE0-D3(BJ)": -14.6, "r²SCAN-D4": -14.8, "LC-ωPBE-D3(BJ)": -13.9, "CCSD(T)": -11.4, "ωB97M-V in C-PCM": -14.5}, {"member": "HF", "ωB97M-V": -27.0, "PBE0-D3(BJ)": -25.4, "r²SCAN-D4": -29.6, "LC-ωPBE-D3(BJ)": -23.5, "CCSD(T)": -25.7, "ωB97M-V in C-PCM": -23.8}, {"member": "H₃PO₄", "ωB97M-V": 9.2, "PBE0-D3(BJ)": 9.4, "r²SCAN-D4": 10.1, "LC-ωPBE-D3(BJ)": 9.1, "CCSD(T)": 11.2, "ωB97M-V in C-PCM": 10.7}], "agreement": {"margin": 4.0, "all methods": {"on_each_member's_sign": {"agree": 3, "disagree": 0}, "on_each_pair's_order": {"agree": 3, "disagree": 0}}, "PBE0-D3(BJ) against ωB97M-V": {"on_each_member's_sign": {"agree": 3, "disagree": 0}, "on_each_pair's_order": {"agree": 3, "disagree": 0}, "mean_difference": 0.8, "mean_absolute_difference_as_percent_of_the_mean_size": 4.7, "mean_absolute_difference_in_changes_between_members_as_percent_of_their_mean_size": 3.9}, "r²SCAN-D4 against ωB97M-V": {"on_each_member's_sign": {"agree": 3, "disagree": 0}, "on_each_pair's_order": {"agree": 3, "disagree": 0}, "mean_difference": -0.433, "mean_absolute_difference_as_percent_of_the_mean_size": 7.6, "mean_absolute_difference_in_changes_between_members_as_percent_of_their_mean_size": 9.7}, "LC-ωPBE-D3(BJ) against ωB97M-V": {"on_each_member's_sign": {"agree": 3, "disagree": 0}, "on_each_pair's_order": {"agree": 3, "disagree": 0}, "mean_difference": 1.57, "mean_absolute_difference_as_percent_of_the_mean_size": 9.5, "mean_absolute_difference_in_changes_between_members_as_percent_of_their_mean_size": 9.9}, "CCSD(T) against ωB97M-V": {"on_each_member's_sign": {"agree": 3, "disagree": 0}, "on_each_pair's_order": {"agree": 3, "disagree": 0}, "mean_difference": 2.37, "mean_absolute_difference_as_percent_of_the_mean_size": 13.8, "mean_absolute_difference_in_changes_between_members_as_percent_of_their_mean_size": 6.9}, "ωB97M-V in C-PCM against ωB97M-V": {"on_each_member's_sign": {"agree": 3, "disagree": 0}, "on_each_pair's_order": {"agree": 3, "disagree": 0}, "mean_difference": 1.8, "mean_absolute_difference_as_percent_of_the_mean_size": 10.5, "mean_absolute_difference_in_changes_between_members_as_percent_of_their_mean_size": 6.9}}}]}